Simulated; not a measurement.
{"formula": "IrSb3", "space_group": "Im-3", "property": "relaxed structure and formation energy", "method": {"name": "r²SCAN", "program": "our DFT code", "known_error": "On compounds other than oxides and halides in our tests, it missed measured formation enthalpies by 0.06 eV per atom and volumes by 1.6% on average. Its competing phases and elements may have used one too. Put on one zero, their energies agreed within 0.13 meV per atom in nine of ten, but about one magnetic run in fifty ended in another state."}, "notes": ["A learned potential took the relaxation's first steps, and DFT finished it. No distortion of lower symmetry was looked for, except any that an order of spins or orbitals brings, so the crystal may be unstable against one.", "The values with spin–orbit coupling rest on a further run, with no atom moved. All the others leave it out. In our tests on six compounds, our DFT code and VASP differed by 0.01 eV per atom on average in the coupling's effect on the formation energy.", "The hull is built from a list of measured and predicted phases of these elements, in the same method. Most of those were relaxed by a learned potential and then loosely by DFT, which in a few left the potential's cell as it was.", "In our tests the cohesive energies of 22 transition metals missed by 0.4 eV per atom on average, and a compound carries its elements' errors in proportion.", "The formation energy is relative to fcc Ir and rhombohedral Sb.", "Our list of phases has no other structure of this formula, so none was compared.", "Its two gaps alone don't show whether spin–orbit coupling has inverted the bands."], "caution": "Some of these results are doubtful; see the notes after them.", "values": {"formation_energy_eV_per_atom": -0.403, "energy_above_hull_meV_per_atom": 0, "cohesive_energy_eV_per_atom": 4.09, "band_gap_eV": 0.36, "gap_is_direct": true, "least_direct_gap_eV": 0.36, "density_g_per_cm3": 9.13, "volume_Å3_per_atom": 25.35, "magnetic_order": "none", "formation_energy_with_spin_orbit_eV_per_atom": -0.391, "band_gap_with_spin_orbit_eV": 0.37, "least_direct_gap_with_spin_orbit_eV": 0.37, "dimensions_of_bonding": 3, "is_polar": false, "nearest_neighbours_Å": {"Ir–Sb": 2.64}, "neighbours": {"Ir": "6 Sb at 2.64 Å [octahedron, angles 85 to 95°]", "Sb": "2 Ir at 2.64 Å and 2 Sb at 2.86 and 2.99 Å"}, "lowest_mixture_of_other_formulas": [{"formula": "IrSb2", "space_group": "P2_1/c", "share_of_atoms": 0.75, "formation_energy_eV_per_atom": -0.434, "structure_is_from": "the Materials Project"}, {"formula": "Sb", "share_of_atoms": 0.25}], "energy_above_that_mixture_meV_per_atom": -77}, "measured": ["Measured at an unlisted temperature: a = 9.249 Å (Kjekshus and Pedersen, Acta Crystallographica 14, 1065, 1961; COD 2310426). The relaxed volume is 2.5% larger. In the measured cell, the relaxed fractional coordinates put every atom within 0.05 Å of its measured place.", "The measured thermal conductivity of the lattice is 16 W/(m K), at 300 K (quoted by Toher et al., arXiv:1407.7789, 2014).", "The measured hole mobility is about 1380 cm²/(V s), with 7.1×10¹⁸ holes per cm³, at room temperature, by the Hall effect, on a polycrystal (from a paper on the web site osti.gov).", "Measured: density 9.35 g/cm³ (skutterudite, 298 K, X-ray density).", "Measured: density 9.35 g/cm³ (skutterudite).", "Measured: formation enthalpy -182 kJ/mol, or -0.4716 eV/atom (powder, high-temperature direct synthesis calorimetry).", "Measured: formation enthalpy -182 kJ/mol (powder, high-temperature direct synthesis calorimetry).", "Measured: formation enthalpy -0.4716 eV/atom (powder, high-temperature direct synthesis calorimetry).", "Measured: volume 24.76 Å³/atom (diffraction).", "Measured: volume 24.73 Å³/atom (diffraction)."], "structure": {"cell": {"a": 9.327}, "sites": [["Ir", "8c", 0.25, 0.25, 0.25], ["Sb", "24g", 0, 0.1534, 0.3397]], "relaxed_in": "r²SCAN", "before_relaxation": {"source": "a measured one from the Crystallography Open Database", "space_group": "Im-3", "cell": {"a": 9.249}, "sites": [["Ir", "8c", 0.25, 0.25, 0.25], ["Sb", "24g", 0, 0.157, 0.343]]}}, "notes_on_the_results": {"notes": ["With a gap as narrow as this crystal's, r²SCAN can put the wrong valley lowest, as it does in Ge.", "The relaxed crystal is itself among the listed phases, one from the Materials Project, and the Materials Project or the COD lists a sample in its space group.", "No moments survive from a start with parallel spins.", "The band gap is direct, at Γ.", "In r²SCAN, a gap as narrow as this crystal's is often half the real one, or less."]}, "run_times": {"relaxation_and_ground_state": ["Our DFT code, r²SCAN single point, 6 runs (16 atoms): from 5 s (3×3×3 k-mesh, light settings) to 13 s (128 k-points) on 4 vCPUs (AMD EPYC), summing to 52 s.", "Our DFT code, r²SCAN relaxation (16 atoms, 4×4×4 k-mesh, 5 steps): 4 s on 16 vCPUs (AMD EPYC).", "Our DFT code, r²SCAN single point with band energies, 3 runs (16 atoms, 4×4×4 k-mesh): from 9 s to 16 s (both of those: bands at 2 k-points) on 4 vCPUs (AMD EPYC), summing to 41 s.", "Our DFT code, r²SCAN+SOC single point with band energies, 2 runs (16 atoms, 3×3×3 k-mesh): 9 s (with a search for the band edges over many further k-points) and 13 s (bands at 8 k-points) on 16 vCPUs.", "Together these used 13 vCPU-minutes."]}}